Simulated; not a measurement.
{"material": "amorphous Si₀.₆La₀.₄O₁.₈ on Ge", "family": "amorphous insulators on silicon, germanium and other cubic channels", "design": {"channel": "Ge", "host": "Si", "guest": "La", "share": 0.4, "nitrogen": 0}, "what": "one periodic stack of amorphous Si₀.₆La₀.₄O₁.₈ and Ge(001), with two interfaces", "formula": "La18Ge88O97Si27", "method": "A stack is periodic, with two abrupt interfaces on Ge(001), and has no native oxide, interlayer, hydrogen or fixed charge. The insulator has just enough extra anions to take the electrons of the faces' cut bonds. The insulator was melted and quenched between the faces by the learned potential PET-MAD, with every mass set to 25 u, under restraints that keep the channel whole, its back bonds free of anions, the anions apart and the film unpolarised. Then r²SCAN relaxed it for up to about eight steps at one k-point, with the channel's inner planes held, and lined up the two sides by the potentials at their atoms. The insulator's edges are medians over 6 cells of the glass alone, which PET-MAD quenched and r²SCAN relaxed. They are from PBE0 with 1/ε∞ of exact exchange, in one snapshot of PET-MAD's zero-point and 300 K vibrations. The channel's edges are HSE06's at r²SCAN's lattice, with the valence edge raised as spin–orbit coupling raises r²SCAN's. The code is our DFT code, but for the channel's lattice and spin–orbit shift and the glass's ε∞, which are VASP's.", "check_against_measurements": {"summary": "This method failed its check, against internal photoemission from one group on 12 channels and photoemission from seven groups on silicon. Between channels, a change in the insulator's conduction edge over the channel's valence edge was 0.68 eV off (root mean square), where 0.5 was allowed and predicting no change gives 0.70. A change of insulator was 0.69 eV off for electrons, against 0.64, and 0.87 for holes, against 0.92. Without silica, both were about twice as far off as predicting no change. Against internal photoemission, the conduction edges of insulators other than silica lay 0.5 eV too low on silicon, on average, and 0.5 eV too high on germanium. Barriers for holes were 0.7 eV too high on average, and Al₂O₃'s and HfO₂'s on silicon 0.9 to 2.3 eV too high. Nine of the alloy channels weren't compared, SiGe among them. The channel's gap, which the barrier for electrons subtracts, is unchecked, as are the density, the permittivity and the bonds.", "properties": {}}, "caveats": ["The potential feels no long-range field, and it sets where the ions near the interface end up, and so the interface's dipole. Melting eight pairs again in r²SCAN moved their mean barriers by up to 0.7 eV, and the standard errors leave that out.", "A stack has a gap if r²SCAN gives it over 0.3 eV at its one k-point. The others are averaged in, and the mean is unsound if they are the majority.", "By our own rule, a cell is partly crystallised if its cations' strongest Bragg peak is over half a perfect crystal's. Glassy ones have 0.15 to 0.4 of it, and some lie between.", "The hybrid's gaps of these glasses can miss those of real films by about 2 eV either way. Silica's is 9.9 eV against a measured 8.9 (Afanas'ev and Stesmans, 2000)."], "this_stack": {"electron_barrier_ev": 3.298, "hole_barrier_ev": 3.438, "r2scan_gap_at_one_k_point_ev": 0.64}, "mean_of_all_stacks": {"electron_barrier_ev": 3.525, "hole_barrier_ev": 3.211, "percent_with_a_gap": 100.0}, "partly_crystallised": false, "strongest_bragg_peak_of_the_cations": 0.194, "mean_atom_of_the_channel_faces": {"bonds_to_insulator_anions": 2.125, "bonds_to_insulator_cations": 0.0, "bonds_along_the_face": 0.0, "share_with_under_four_bonds": 0.062}, "largest_force_left_ev_angstrom": 0.102, "quench_ps": 13.8, "structure_from_learned_potential": {"lattice_angstrom": [[11.361, 0.0, 0.0], [0.0, 11.361, 0.0], [0.0, 0.0, 35.256]], "sites_fractional": [["Ge", 0.0265, 0.0144, 0.4035], ["Ge", 0.2458, 0.2439, 0.4003], ["Ge", 0.011, 0.5215, 0.3977], ["Ge", 0.2358, 0.7276, 0.4001], ["Ge", 0.514, 0.0343, 0.4028], ["Ge", 0.7217, 0.2425, 0.406], ["Ge", 0.5938, 0.5393, 0.4503], ["Ge", 0.7363, 0.7521, 0.4109], ["Ge", 0.1297, 0.3825, 0.3613], ["Ge", 0.3815, 0.1359, 0.3588], ["Ge", 0.1257, 0.872, 0.36], ["Ge", 0.3988, 0.6001, 0.3691], ["Ge", 0.604, 0.3992, 0.3694], ["Ge", 0.8711, 0.1285, 0.3672], ["Ge", 0.6248, 0.8817, 0.3662], ["Ge", 0.8567, 0.6291, 0.3635], ["Ge", 0.9989, 0.2503, 0.3244], ["Ge", 0.2536, 0.0015, 0.3221], ["Ge", 0.9931, 0.7478, 0.3228], ["Ge", 0.2588, 0.5068, 0.323], ["Ge", 0.5085, 0.2618, 0.3226], ["Ge", 0.7526, 0.0005, 0.3245], ["Ge", 0.4982, 0.7492, 0.3259], ["Ge", 0.7434, 0.4949, 0.3238], ["Ge", 0.125, 0.125, 0.282], ["Ge", 0.375, 0.375, 0.282], ["Ge", 0.125, 0.625, 0.282], ["Ge", 0.375, 0.875, 0.282], ["Ge", 0.625, 0.125, 0.282], ["Ge", 0.875, 0.375, 0.282], ["Ge", 0.625, 0.625, 0.282], ["Ge", 0.875, 0.875, 0.282], ["Ge", 0.0, 0.0, 0.2417], ["Ge", 0.25, 0.25, 0.2417], ["Ge", 0.0, 0.5, 0.2417], ["Ge", 0.25, 0.75, 0.2417], ["Ge", 0.5, 0.0, 0.2417], ["Ge", 0.75, 0.25, 0.2417], ["Ge", 0.5, 0.5, 0.2417], ["Ge", 0.75, 0.75, 0.2417], ["Ge", 0.125, 0.375, 0.2014], ["Ge", 0.375, 0.125, 0.2014], ["Ge", 0.125, 0.875, 0.2014], ["Ge", 0.375, 0.625, 0.2014], ["Ge", 0.625, 0.375, 0.2014], ["Ge", 0.875, 0.125, 0.2014], ["Ge", 0.625, 0.875, 0.2014], ["Ge", 0.875, 0.625, 0.2014], ["Ge", 0.0, 0.25, 0.1611], ["Ge", 0.25, 0.0, 0.1611], ["Ge", 0.0, 0.75, 0.1611], ["Ge", 0.25, 0.5, 0.1611], ["Ge", 0.5, 0.25, 0.1611], ["Ge", 0.75, 0.0, 0.1611], ["Ge", 0.5, 0.75, 0.1611], ["Ge", 0.75, 0.5, 0.1611], ["Ge", 0.125, 0.125, 0.1208], ["Ge", 0.375, 0.375, 0.1208], ["Ge", 0.125, 0.625, 0.1208], ["Ge", 0.375, 0.875, 0.1208], ["Ge", 0.625, 0.125, 0.1208], ["Ge", 0.875, 0.375, 0.1208], ["Ge", 0.625, 0.625, 0.1208], ["Ge", 0.875, 0.875, 0.1208], ["Ge", 0.0029, 0.9954, 0.0804], ["Ge", 0.2516, 0.2523, 0.0806], ["Ge", 0.0005, 0.4969, 0.082], ["Ge", 0.2532, 0.7496, 0.0788], ["Ge", 0.5084, 0.9909, 0.0808], ["Ge", 0.7546, 0.2474, 0.0792], ["Ge", 0.4974, 0.4972, 0.0801], ["Ge", 0.7455, 0.7579, 0.0818], ["Ge", 0.1198, 0.372, 0.0409], ["Ge", 0.3826, 0.1222, 0.0447], ["Ge", 0.1243, 0.8705, 0.0387], ["Ge", 0.3714, 0.6161, 0.038], ["Ge", 0.6246, 0.3738, 0.0406], ["Ge", 0.8778, 0.1133, 0.0392], ["Ge", 0.6097, 0.851, 0.0371], ["Ge", 0.8765, 0.6311, 0.0478], ["Ge", 0.0257, 0.2214, 0.0019], ["Ge", 0.2406, 0.0206, 0.0056], ["Ge", 0.0092, 0.7228, 0.0033], ["Ge", 0.2298, 0.5015, 0.9989], ["Ge", 0.5275, 0.2172, 0.0033], ["Ge", 0.7375, 0.9929, 0.0015], ["Ge", 0.5102, 0.685, 0.9885], ["Ge", 0.7408, 0.5255, 0.0091], ["O", 0.4741, 0.8158, 0.9627], ["O", 0.5792, 0.595, 0.7953], ["O", 0.1744, 0.1532, 0.7209], ["O", 0.3123, 0.9899, 0.9608], ["La", 0.7481, 0.8354, 0.6847], ["O", 0.1632, 0.6446, 0.575], ["O", 0.0297, 0.3785, 0.8058], ["La", 0.2452, 0.0557, 0.4687], ["O", 0.1558, 0.433, 0.8785], ["O", 0.3506, 0.0516, 0.7639], ["O", 0.4055, 0.4047, 0.9088], ["O", 0.3692, 0.3359, 0.7344], ["La", 0.029, 0.7668, 0.4683], ["O", 0.7552, 0.754, 0.7556], ["O", 0.9194, 0.1715, 0.692], ["La", 0.6973, 0.4282, 0.6839], ["La", 0.1325, 0.9839, 0.6651], ["Si", 0.8281, 0.1467, 0.6572], ["O", 0.9926, 0.4889, 0.9278], ["O", 0.7518, 0.5265, 0.7472], ["O", 0.1138, 0.0502, 0.5993], ["Si", 0.4834, 0.0803, 0.7484], ["Si", 0.9012, 0.3889, 0.9441], ["O", 0.3267, 0.7045, 0.525], ["O", 0.015, 0.9868, 0.8482], ["O", 0.5852, 0.9868, 0.7592], ["Si", 0.9168, 0.8784, 0.8484], ["O", 0.2939, 0.2413, 0.4472], ["Si", 0.032, 0.1087, 0.8229], ["Si", 0.3835, 0.4024, 0.6925], ["O", 0.7234, 0.4035, 0.8132], ["La", 0.6802, 0.1637, 0.9171], ["O", 0.5005, 0.3629, 0.6706], ["Si", 0.0454, 0.5053, 0.7879], ["O", 0.1687, 0.7243, 0.7045], ["O", 0.7214, 0.2462, 0.6558], ["O", 0.6071, 0.6973, 0.4378], ["Si", 0.6588, 0.4846, 0.7826], ["O", 0.2365, 0.5226, 0.9411], ["O", 0.7957, 0.2916, 0.4476], ["O", 0.7969, 0.9072, 0.8268], ["La", 0.0318, 0.4542, 0.5533], ["Si", 0.9052, 0.5501, 0.646], ["Si", 0.8481, 0.417, 0.4646], ["La", 0.0556, 0.313, 0.7039], ["Si", 0.2535, 0.8154, 0.7323], ["La", 0.5595, 0.7995, 0.7861], ["O", 0.4761, 0.9713, 0.9084], ["O", 0.1447, 0.1298, 0.9854], ["O", 0.9665, 0.4555, 0.4403], ["O", 0.1247, 0.6632, 0.8988], ["La", 0.7027, 0.0826, 0.8148], ["O", 0.907, 0.4342, 0.6747], ["Si", 0.9057, 0.8867, 0.9373], ["Si", 0.2109, 0.0661, 0.7543], ["O", 0.9382, 0.664, 0.7228], ["La", 0.5183, 0.147, 0.6456], ["O", 0.0471, 0.9705, 0.4515], ["O", 0.3235, 0.8781, 0.6938], ["O", 0.7865, 0.9635, 0.9524], ["O", 0.9094, 0.1499, 0.6183], ["O", 0.3481, 0.9599, 0.515], ["O", 0.2698, 0.233, 0.9209], ["O", 0.5103, 0.9351, 0.8344], ["O", 0.1448, 0.0988, 0.7942], ["Si", 0.1857, 0.6902, 0.5323], ["Si", 0.3936, 0.8971, 0.9367], ["O", 0.4036, 0.7387, 0.6352], ["O", 0.1054, 0.6398, 0.4152], ["O", 0.2872, 0.8313, 0.9129], ["O", 0.9184, 0.5135, 0.6029], ["O", 0.2254, 0.7792, 0.8437], ["Si", 0.458, 0.0291, 0.8647], ["O", 0.1721, 0.9362, 0.7393], ["Si", 0.124, 0.731, 0.8142], ["O", 0.9126, 0.1521, 0.8036], ["O", 0.0485, 0.2523, 0.564], ["O", 0.2131, 0.4272, 0.6023], ["Si", 0.4632, 0.3246, 0.7692], ["O", 0.7594, 0.0211, 0.6604], ["La", 0.3099, 0.5636, 0.7633], ["O", 0.2583, 0.3688, 0.6717], ["O", 0.0177, 0.9696, 0.9414], ["O", 0.1296, 0.8242, 0.5265], ["Si", 0.841, 0.6411, 0.755], ["Si", 0.0282, 0.7247, 0.6932], ["La", 0.2389, 0.6299, 0.6337], ["O", 0.7494, 0.5185, 0.4532], ["O", 0.3316, 0.3711, 0.983], ["O", 0.8839, 0.4171, 0.5079], ["O", 0.4281, 0.9808, 0.4406], ["O", 0.3748, 0.5403, 0.7024], ["O", 0.1474, 0.1174, 0.4061], ["Si", 0.2467, 0.7254, 0.8851], ["Si", 0.3659, 0.3085, 0.9431], ["O", 0.1711, 0.7509, 0.7723], ["Si", 0.0404, 0.1732, 0.6006], ["O", 0.7823, 0.6168, 0.6588], ["O", 0.1173, 0.489, 0.7484], ["O", 0.5522, 0.1384, 0.8655], ["O", 0.4844, 0.1228, 0.7057], ["La", 0.4263, 0.8087, 0.4815], ["O", 0.2515, 0.7969, 0.4456], ["O", 0.6437, 0.1168, 0.9876], ["O", 0.5163, 0.1943, 0.7772], ["O", 0.9756, 0.8523, 0.6838], ["O", 0.8886, 0.8482, 0.893], ["O", 0.7916, 0.1542, 0.8679], ["O", 0.9225, 0.5833, 0.7886], ["O", 0.6593, 0.637, 0.9848], ["O", 0.0786, 0.1946, 0.8576], ["O", 0.9211, 0.7708, 0.9644], ["O", 0.1147, 0.6176, 0.9898], ["La", 0.2679, 0.2914, 0.8516], ["O", 0.8407, 0.7946, 0.4436], ["O", 0.1134, 0.2419, 0.6373], ["O", 0.6222, 0.1317, 0.4235], ["O", 0.3457, 0.2243, 0.6194], ["O", 0.1775, 0.8354, 0.629], ["O", 0.3743, 0.761, 0.7529], ["O", 0.0239, 0.6313, 0.6577], ["O", 0.4063, 0.9723, 0.6317], ["La", 0.2574, 0.9169, 0.5761], ["O", 0.8064, 0.3471, 0.9133], ["Si", 0.372, 0.5383, 0.9211], ["O", 0.1067, 0.6063, 0.5051], ["O", 0.1321, 0.5856, 0.8161], ["La", 0.1549, 0.0643, 0.9091], ["La", 0.8842, 0.3292, 0.8479], ["Si", 0.2404, 0.3137, 0.6271], ["O", 0.3234, 0.076, 0.8622], ["O", 0.4895, 0.2394, 0.9535], ["O", 0.9963, 0.7756, 0.828], ["O", 0.5764, 0.4012, 0.7542], ["O", 0.3919, 0.3832, 0.8039], ["O", 0.4611, 0.5857, 0.9515], ["Si", 0.1189, 0.5236, 0.9103], ["O", 0.9799, 0.2729, 0.9564], ["Si", 0.4251, 0.8569, 0.6596], ["O", 0.3505, 0.6254, 0.8853], ["O", 0.5559, 0.8556, 0.6789], ["O", 0.8388, 0.4399, 0.9814]]}, "structure_after_r2scan": {"lattice_angstrom": [[11.361, 0.0, 0.0], [0.0, 11.361, 0.0], [0.0, 0.0, 35.256]], "sites_fractional": [["Ge", 0.0247, 0.0084, 0.4026], ["Ge", 0.2423, 0.2327, 0.4027], ["Ge", 0.0152, 0.5182, 0.3972], ["Ge", 0.232, 0.7285, 0.3999], ["Ge", 0.5146, 0.0306, 0.4009], ["Ge", 0.7207, 0.2388, 0.4041], ["Ge", 0.6005, 0.5313, 0.4453], ["Ge", 0.7394, 0.748, 0.4073], ["Ge", 0.1337, 0.3776, 0.3629], ["Ge", 0.3796, 0.1351, 0.3596], ["Ge", 0.1233, 0.8685, 0.3576], ["Ge", 0.3921, 0.6083, 0.3657], ["Ge", 0.604, 0.3951, 0.3665], ["Ge", 0.8723, 0.1265, 0.365], ["Ge", 0.6272, 0.8807, 0.3652], ["Ge", 0.8598, 0.624, 0.3632], ["Ge", 0.0012, 0.2511, 0.3241], ["Ge", 0.2534, 0.0014, 0.3221], ["Ge", 0.9914, 0.7437, 0.3219], ["Ge", 0.2569, 0.5029, 0.3226], ["Ge", 0.5056, 0.2586, 0.3218], ["Ge", 0.7516, 0.0002, 0.3233], ["Ge", 0.5007, 0.7507, 0.3246], ["Ge", 0.7437, 0.4942, 0.3229], ["Ge", 0.125, 0.125, 0.282], ["Ge", 0.375, 0.375, 0.282], ["Ge", 0.125, 0.625, 0.282], ["Ge", 0.375, 0.875, 0.282], ["Ge", 0.625, 0.125, 0.282], ["Ge", 0.875, 0.375, 0.282], ["Ge", 0.625, 0.625, 0.282], ["Ge", 0.875, 0.875, 0.282], ["Ge", 0.0, 0.0, 0.2417], ["Ge", 0.25, 0.25, 0.2417], ["Ge", 0.0, 0.5, 0.2417], ["Ge", 0.25, 0.75, 0.2417], ["Ge", 0.5, 0.0, 0.2417], ["Ge", 0.75, 0.25, 0.2417], ["Ge", 0.5, 0.5, 0.2417], ["Ge", 0.75, 0.75, 0.2417], ["Ge", 0.125, 0.375, 0.2014], ["Ge", 0.375, 0.125, 0.2014], ["Ge", 0.125, 0.875, 0.2014], ["Ge", 0.375, 0.625, 0.2014], ["Ge", 0.625, 0.375, 0.2014], ["Ge", 0.875, 0.125, 0.2014], ["Ge", 0.625, 0.875, 0.2014], ["Ge", 0.875, 0.625, 0.2014], ["Ge", 0.0, 0.25, 0.1611], ["Ge", 0.25, 0.0, 0.1611], ["Ge", 0.0, 0.75, 0.1611], ["Ge", 0.25, 0.5, 0.1611], ["Ge", 0.5, 0.25, 0.1611], ["Ge", 0.75, 0.0, 0.1611], ["Ge", 0.5, 0.75, 0.1611], ["Ge", 0.75, 0.5, 0.1611], ["Ge", 0.125, 0.125, 0.1208], ["Ge", 0.375, 0.375, 0.1208], ["Ge", 0.125, 0.625, 0.1208], ["Ge", 0.375, 0.875, 0.1208], ["Ge", 0.625, 0.125, 0.1208], ["Ge", 0.875, 0.375, 0.1208], ["Ge", 0.625, 0.625, 0.1208], ["Ge", 0.875, 0.875, 0.1208], ["Ge", 0.9988, 0.9998, 0.0806], ["Ge", 0.2499, 0.2548, 0.0803], ["Ge", 0.9973, 0.4999, 0.0814], ["Ge", 0.2503, 0.752, 0.0788], ["Ge", 0.506, 0.9928, 0.0799], ["Ge", 0.7512, 0.2493, 0.0794], ["Ge", 0.4934, 0.5001, 0.0807], ["Ge", 0.7461, 0.757, 0.0806], ["Ge", 0.1172, 0.3755, 0.0401], ["Ge", 0.3791, 0.1247, 0.0431], ["Ge", 0.1192, 0.8753, 0.039], ["Ge", 0.3693, 0.6199, 0.038], ["Ge", 0.617, 0.3745, 0.0412], ["Ge", 0.8722, 0.1159, 0.0384], ["Ge", 0.6101, 0.8547, 0.0355], ["Ge", 0.8734, 0.6293, 0.0436], ["Ge", 0.0188, 0.2255, 0.0019], ["Ge", 0.2322, 0.0263, 0.0052], ["Ge", 0.0075, 0.7315, 0.0011], ["Ge", 0.2276, 0.5074, 0.9993], ["Ge", 0.5229, 0.2203, 0.0014], ["Ge", 0.7328, 0.9986, 0.999], ["Ge", 0.5041, 0.6982, 0.9891], ["Ge", 0.727, 0.5243, 0.0076], ["O", 0.4715, 0.828, 0.9613], ["O", 0.5761, 0.5959, 0.7931], ["O", 0.1768, 0.1551, 0.7164], ["O", 0.3029, 0.9953, 0.9605], ["La", 0.7518, 0.8325, 0.6856], ["O", 0.2252, 0.6989, 0.5716], ["O", 0.07, 0.373, 0.8075], ["La", 0.2462, 0.0275, 0.4705], ["O", 0.1022, 0.4349, 0.8819], ["O", 0.3484, 0.0521, 0.76], ["O", 0.3962, 0.416, 0.9086], ["O", 0.3661, 0.3392, 0.7295], ["La", 0.0207, 0.7639, 0.4688], ["O", 0.769, 0.7409, 0.7583], ["O", 0.9314, 0.1735, 0.6892], ["La", 0.7016, 0.4249, 0.6828], ["La", 0.1055, 0.9862, 0.6652], ["Si", 0.8362, 0.1445, 0.6559], ["O", 0.9834, 0.5083, 0.9415], ["O", 0.7522, 0.5178, 0.7468], ["O", 0.1201, 0.051, 0.5981], ["Si", 0.4824, 0.0784, 0.7451], ["Si", 0.8928, 0.3968, 0.9444], ["O", 0.3304, 0.6719, 0.5063], ["O", 0.0003, 0.9828, 0.8405], ["O", 0.5844, 0.9856, 0.757], ["Si", 0.9021, 0.8765, 0.844], ["O", 0.2804, 0.2219, 0.45], ["Si", 0.025, 0.1077, 0.8185], ["Si", 0.3852, 0.4106, 0.689], ["O", 0.7141, 0.3972, 0.8115], ["La", 0.6859, 0.1927, 0.9157], ["O", 0.5032, 0.3701, 0.6676], ["Si", 0.0634, 0.499, 0.7876], ["O", 0.1751, 0.7185, 0.7058], ["O", 0.7251, 0.2387, 0.655], ["O", 0.6085, 0.6883, 0.432], ["Si", 0.6525, 0.482, 0.7812], ["O", 0.2219, 0.5228, 0.9404], ["O", 0.7925, 0.2893, 0.4455], ["O", 0.7791, 0.9058, 0.8232], ["La", 0.0215, 0.4466, 0.5501], ["Si", 0.9095, 0.5508, 0.6448], ["Si", 0.8486, 0.4142, 0.4612], ["La", 0.0666, 0.3192, 0.7001], ["Si", 0.2569, 0.8191, 0.7315], ["La", 0.581, 0.8068, 0.7902], ["O", 0.4514, 0.9758, 0.9047], ["O", 0.135, 0.1329, 0.9844], ["O", 0.9722, 0.4437, 0.4387], ["O", 0.1049, 0.6682, 0.9006], ["La", 0.6932, 0.0979, 0.8149], ["O", 0.9083, 0.4289, 0.6704], ["Si", 0.9005, 0.8928, 0.9335], ["Si", 0.2093, 0.0676, 0.7504], ["O", 0.9507, 0.6432, 0.7257], ["La", 0.5116, 0.1599, 0.6415], ["O", 0.04, 0.9649, 0.4501], ["O", 0.3309, 0.8729, 0.693], ["O", 0.7834, 0.9674, 0.9506], ["O", 0.9155, 0.1484, 0.6164], ["O", 0.3655, 0.9416, 0.5159], ["O", 0.2604, 0.2428, 0.9193], ["O", 0.5117, 0.9571, 0.8322], ["O", 0.1364, 0.0976, 0.7891], ["Si", 0.2044, 0.6966, 0.5263], ["Si", 0.3822, 0.9018, 0.9361], ["O", 0.3993, 0.7575, 0.6288], ["O", 0.1061, 0.6381, 0.4161], ["O", 0.2724, 0.8321, 0.9149], ["O", 0.9236, 0.5277, 0.6007], ["O", 0.2025, 0.7913, 0.8461], ["Si", 0.4527, 0.0458, 0.863], ["O", 0.1711, 0.9391, 0.734], ["Si", 0.1156, 0.7379, 0.813], ["O", 0.908, 0.1634, 0.8003], ["O", 0.0453, 0.247, 0.56], ["O", 0.2055, 0.4429, 0.5969], ["Si", 0.4547, 0.3242, 0.7659], ["O", 0.7824, 0.0127, 0.6601], ["La", 0.3224, 0.5727, 0.7611], ["O", 0.2625, 0.3828, 0.6655], ["O", 0.011, 0.9789, 0.9346], ["O", 0.1503, 0.83, 0.5162], ["Si", 0.8489, 0.6243, 0.7566], ["Si", 0.0335, 0.7133, 0.6961], ["La", 0.2419, 0.6381, 0.6334], ["O", 0.7572, 0.5179, 0.4466], ["O", 0.3246, 0.3765, 0.9821], ["O", 0.8746, 0.4177, 0.5051], ["O", 0.4334, 0.9742, 0.439], ["O", 0.3776, 0.5485, 0.6987], ["O", 0.1469, 0.1053, 0.4018], ["Si", 0.2259, 0.7303, 0.8864], ["Si", 0.3578, 0.3157, 0.9418], ["O", 0.1681, 0.7663, 0.7726], ["Si", 0.0457, 0.1728, 0.5979], ["O", 0.788, 0.6159, 0.6593], ["O", 0.1288, 0.4872, 0.7471], ["O", 0.5531, 0.1491, 0.8677], ["O", 0.4875, 0.1206, 0.7023], ["La", 0.4436, 0.8009, 0.4784], ["O", 0.2521, 0.8078, 0.4419], ["O", 0.6391, 0.1221, 0.9843], ["O", 0.5128, 0.1954, 0.7733], ["O", 0.9724, 0.8378, 0.6881], ["O", 0.8769, 0.8519, 0.8894], ["O", 0.7908, 0.1672, 0.8661], ["O", 0.9269, 0.5515, 0.7894], ["O", 0.6466, 0.6328, 0.9819], ["O", 0.074, 0.1867, 0.8546], ["O", 0.9238, 0.7782, 0.9608], ["O", 0.1292, 0.6395, 0.9918], ["La", 0.2435, 0.3103, 0.8491], ["O", 0.8375, 0.7954, 0.4414], ["O", 0.1173, 0.253, 0.632], ["O", 0.6212, 0.1306, 0.421], ["O", 0.3488, 0.2453, 0.6116], ["O", 0.1668, 0.8383, 0.6325], ["O", 0.3754, 0.7669, 0.7543], ["O", 0.0299, 0.6252, 0.659], ["O", 0.4117, 0.9821, 0.6321], ["La", 0.2698, 0.9075, 0.5802], ["O", 0.8228, 0.3658, 0.9064], ["Si", 0.3565, 0.5475, 0.9212], ["O", 0.0984, 0.6099, 0.5123], ["O", 0.1382, 0.5927, 0.8145], ["La", 0.1589, 0.0666, 0.9061], ["La", 0.8925, 0.34, 0.8434], ["Si", 0.2404, 0.3288, 0.621], ["O", 0.3225, 0.1007, 0.8568], ["O", 0.4822, 0.2469, 0.9519], ["O", 0.9793, 0.7684, 0.8241], ["O", 0.567, 0.405, 0.752], ["O", 0.3813, 0.3808, 0.8004], ["O", 0.4386, 0.6044, 0.9516], ["Si", 0.0963, 0.5307, 0.9143], ["O", 0.9646, 0.2777, 0.9573], ["Si", 0.4291, 0.8627, 0.6585], ["O", 0.3279, 0.6281, 0.8842], ["O", 0.5608, 0.848, 0.6757], ["O", 0.7928, 0.4225, 0.9758]]}, "definitions": "The barrier for holes is the channel's valence edge less the insulator's, and that for electrons is the insulator's conduction edge less the channel's. By our own rule, the glass's valence edge passes over one filled level for every 20 anions, which in oxides usually puts it 0.2 to 0.7 eV under the highest, and with nitrogen can put it further. Its conduction edge passes over up to as many empty levels that are spread over fewer than ten atoms.", "run_times": ["r²SCAN and HSE06 on the channel's crystal in our DFT code (8 atoms): 44 s on 16 vCPUs (Intel Xeon).", "melt, quench and vibrations of the glass with PET-MAD, 6 runs (112 atoms): 1,949 to 2,708 s each on 4 vCPUs (AMD EPYC).", "r²SCAN relaxation of the glass in our DFT code, 6 runs (112 atoms): 209 to 543 s each on 16 vCPUs (AMD EPYC).", "levels of the glass in our DFT code, once with HSE06 and twice with dielectric-dependent PBE0, 6 runs (112 atoms): 307 to 638 s each on 16 vCPUs (AMD EPYC).", "melt and quench of the insulator on the channel with PET-MAD, 10 runs (230 atoms): 713 to 1,397 s each on 16 vCPUs (AMD EPYC).", "r²SCAN relaxation of the stack in our DFT code, 10 runs (230 atoms): 295 to 746 s each on 16 vCPUs (AMD EPYC, Intel Xeon)."]}